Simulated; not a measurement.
{"formula": "TaMnGe", "space_group": "P-62m", "property": "magnetic ground state among collinear orders", "method": {"name": "r²SCAN", "program": "dft", "known_error": "On metals of V to Ni other than oxides and halides in our tests, it told rightly whether a magnet has a net moment or is an antiferromagnet in 82 of 96, made strong magnets' net moments 14% too large on average, and gave moments to 13 of 22 that have no magnetic order."}, "notes": ["The moments are spins alone, and a site's is that within a sphere whose radius is about 0.4 of its atom's shortest bond.", "The values with spin–orbit coupling rest on a further run, with no atom moved and the spins started along c. All the others leave it out.", "Moments that are too large can reverse the polarisation's sign, as they do in iron.", "In our tests r²SCAN made most magnetic metals' net moments too large, a few by over half. A weak moment can be several times too large, and even a large one may not be real.", "r²SCAN's large moments on Mn made several metals' volumes over 5% too large in our tests."], "caution": "Some of these results are doubtful; see the notes after them.", "values": {"magnetic_order": "ferrimagnetic", "kind_of_order_is_decided_in_this_method": false, "net_moment_μB_per_formula_unit": 0.81, "magnetisation_T": 0.21, "site_moments_μB": {"Ta": [-0.03, -0.13], "Mn": [2.92, -3.01]}, "spin_polarisation_at_fermi_level_percent": -22, "with_spin_orbit": {"sizes_of_spin_moments_μB": {"Mn": 2.95}, "net_spin_moment_μB_per_formula_unit": 0.82}, "without_it_on_the_same_k_points": {"sizes_of_spin_moments_μB": {"Mn": 2.96}, "net_spin_moment_μB_per_formula_unit": 0.82}, "list_of_orders": [{"order": "spins opposed in none of the Mn–Mn pairs at 2.83 Å, none at 3.67 Å and 2/3 at 4.35 Å", "energy_meV_per_magnetic_atom": -55}, {"order": "the ground state's order (spins opposed in 2/3 of the Mn–Mn pairs at 2.83 Å, none at 3.67 Å and 2/3 at 4.35 Å)", "energy_meV_per_magnetic_atom": -52}, {"order": "spins opposed in 2/3 of the Mn–Mn pairs at 2.83 Å, none at 3.67 Å and 1/3 at 4.35 Å", "energy_meV_per_magnetic_atom": -45}, {"order": "spins opposed in none of the Mn–Mn pairs at 2.83 Å, all at 3.67 Å and none at 4.35 Å", "energy_meV_per_magnetic_atom": -27}, {"order": "parallel spins", "energy_meV_per_magnetic_atom": 0}]}, "structure": {"cell": {"a": 6.597, "c": 3.576}, "sites": [["Ta", "3f", 0.4117, 0, 0], ["Mn", "3g", 0.7469, 0, 0.5], ["Ge", "1a", 0, 0, 0], ["Ge", "2d", "1/3", "2/3", 0.5]], "relaxed_in": "r²SCAN", "starting_structure": "a calculated one from the Materials Project"}, "ground_state": {"method": "r²SCAN", "program": "dft", "energy_above_hull_meV_per_atom": 0}, "notes_on_the_results": {"notes": ["By their coarse meshes of k-points, the list's energies can be several meV off.", "The polarisation is averaged over about 0.1 eV, and is negative since it favours the minority spin.", "The magnetic order is undecided, since most of the net moment is that of Mn spins, alone or in chains or layers, on which the other spins' couplings largely cancel, and no order was obtained that differs only in that these alternate. The values are for the one that ends lowest. Spins are opposed in 2/3 of the Mn–Mn pairs at 2.89 Å and in none at 3.58 Å.", "This is the lowest state found from nine collinear starts. The list's distances and energies, per Mn, are from rougher runs with fewer k-points, on the structure relaxed from parallel spins. With the two compared states relaxed and with the full k-points, this state lies 72 meV per Mn below parallel spins. The order that is lowest in the list ends 4.2 meV per Mn above this one. The list leaves out further states, from +6.5 up.", "By our own fit to the orders' energies, the couplings compete. So a non-collinear order, which this search leaves out, may be lower.", "In its magnetic order, a distortion shifts atoms by up to 0.02 Å, which is averaged out in the structure that is given."]}}